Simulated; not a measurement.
{"subject": "Segregation of Ru in place of Sc to the coincidence interface of Al3Sc(111) with two sheets of graphene", "series": ["Guests in place of Sc at the coincidence interface of Al3Sc(111) with two sheets of graphene, in which the guest changes", "Ru in place of Sc at the interfaces of Al3Sc (L12), in which the other material or the faces that meet changes"], "method": "Plane-wave PAW r²SCAN+rVV10, at a cutoff of 450 eV, with no spin–orbit coupling, zero-point energy or entropy. The periodic cell has 136 sites and one guest for every 0.87 nm² of the interface, 10.0 Å from its images. Its size is fixed, and its second interface, whose atoms are held, is 15.6 Å away across the Al3Sc. The learned potential PET-MAD proposed forms at the interface from 41 starts. r²SCAN+rVV10 relaxed 2 of those forms, mostly the likeliest to be lowest. The perfect crystal, in a cell of 108 sites, was searched likewise. Throughout, the perfect crystal included, the guest replaces one Sc atom. It may prefer another sort of site, which isn't compared here. A guest beside a vacancy wasn't tried, and a large one may lie lower there. Nor was it tried on the sites of the C or inside that, where it may lie lower. Relaxations ran to 0.015 eV/Å, looser than the program's default, on 4 k-points with a Gaussian smearing of 0.25 eV. Each energy is a single point on 28 k-points, at a smearing of 0.15 eV, with a search for lower electronic states, extrapolated to no smearing. In those the program solves a few k-points and interpolates to the rest, which isn't its default, and the search's trials take a coarser mesh. The other cells' meshes are about as dense. The other methods are such single points on r²SCAN+rVV10's lowest structures, scaled to their own volume of Al3Sc: rev-vdW-DF2 (390 eV, lengths × 1.0035) and RPBE+D4 (390 eV, lengths × 0.9961). Neighbours are an element's atoms up to 1.25 times as far as its nearest. A segregation energy is a form's energy less that of the guest's lowest form in the perfect crystal, so a negative one means that the interface binds it. Whether the guest would dissolve or precipitate isn't tested.", "known_errors": "In our tests on 6 cases at interfaces, twice the area moved the lowest segregation energy by 0.04 eV on average (8% of the mean size, and at most 0.11 eV), and the change in the work of separation by 0.07 eV on average (8% of the mean size, and at most 0.18 eV). Harder searches on other potentials found a form over 0.05 eV lower, in the bulk or at the interface, in none of 20 random cases, and on the faces in 4 of 20. None of those tests had a compound wire or SiO2. ", "lab_check": "Too few measurements could be compared to pass or fail our segregation energies at interfaces. Against the only one, a loosely measured enthalpy at Al's interface with Al₂O₃, r²SCAN bound the guest too weakly, by 57% of the measured size.", "clean_interface": {"method": "r²SCAN+rVV10", "surface_cells_of_wire_and_partner": [3, 16], "angle_between_their_shortest_lattice_vectors_deg": 30.0, "wire_strain_percent": 0, "partner_principal_strains_percent": [1.8, 1.8], "wire_thickness_A": 15.6, "partner_thickness_A": 7.0, "wire_atoms_in_a_full_layer": 12, "wire_atoms_added_at_the_interface": 0, "wires_outer_layers": [{"atoms": 12, "spacing_from_the_partners_first_layer_A": 3.65}], "pairs_across_the_interface": {"Al-C": {"shortest_A": 3.61}, "Sc-C": {"shortest_A": 3.73}}, "work_of_separation_J_m2": 0.34, "work_of_parting_one_layer_within_the_wire_J_m2": 2.62, "found_by": "learned potentials' searches over translations and the number of the wire's formula units, with the lowest forms relaxed in r²SCAN+rVV10. The orientation and termination were chosen, and the interface was kept sharp."}, "in_the_perfect_crystal": [{"form": "in place of Sc", "r²SCAN+rVV10": {"site_without_the_guest": {"neighbours": "12 Al at a mean 2.89 Å", "Voronoi_volume_A3": 17.0}, "guest_off_that_site_A": 0.5, "guest_to_neighbours_A": {"Al": [2.5, 2.5, 2.54, 2.75, 2.76, 2.81, 2.81, 2.86, 2.86]}, "guest_Voronoi_volume_A3": 15.6, "largest_move_of_the_host_A": 0.13, "guest_Bader_charge_e": -2.85}}], "at_the_interface": [{"form": "in place of Sc, 1.9 Å from the plane (the roomiest site)", "such_places_per_nm2": 1.16, "r²SCAN+rVV10": {"site_without_the_guest": {"neighbours": "9 Al at a mean 2.88 Å", "Voronoi_volume_A3": 20.9}, "guest_off_that_site_A": 0.46, "guest_to_neighbours_A": {"Al": [2.53, 2.53, 2.53, 2.85, 2.85, 2.86, 2.86, 2.86, 2.86]}, "guest_Voronoi_volume_A3": 18.8, "largest_move_of_the_host_A": 0.14, "guest_Bader_charge_e": -2.66, "segregation_energy_eV": -1.18}}, {"form": "in place of Sc, 4.3 Å from the plane (the tightest site)", "such_places_per_nm2": 3.47, "r²SCAN+rVV10": {"site_without_the_guest": {"neighbours": "12 Al at a mean 2.92 Å", "Voronoi_volume_A3": 17.5}, "guest_off_that_site_A": 0.37, "guest_to_neighbours_A": {"Al": [2.57, 2.57, 2.57, 2.82, 2.82, 2.82, 2.82, 2.83, 2.83, 3.15, 3.15, 3.15]}, "guest_Voronoi_volume_A3": 15.8, "largest_move_of_the_host_A": 0.25, "guest_Bader_charge_e": -2.7, "segregation_energy_eV": -0.78}}], "lowest_form": {"segregation_energy_eV": {"r²SCAN+rVV10": -1.18, "rev-vdW-DF2": -1.03, "RPBE+D4": -0.94}, "agreement": "The methods agree on the sign. In r²SCAN+rVV10, rev-vdW-DF2 and RPBE+D4 the interface binds the guest. They span 0.24 eV, or 20% of the largest."}, "cohesion": {"method": "The cell is parted between its two materials by 13 Å of vacuum, with a dipole correction, and relaxed. The change in the work of separation is the guest's energy on the faces less that in its lowest form at the interface (Rice and Wang's measure), so a positive one strengthens it and a negative one embrittles it. This is ideal brittle parting, with no plasticity, and it matters only as far as the guest gathers there. r²SCAN+rVV10 relaxed 2 of the potential's forms on the faces. The two materials stay joined at the cell's second interface.", "lab_check": "This sort missed its lab check, of the sign of a guest's effect on adhesion. With the guest in the lowest form that counted on either face, r²SCAN (in some cases r²SCAN+rVV10) had the right sign in 12 of 13 cases where it lowers a measured adhesion, and in 6 of 11 where it raises one (3 of 11 before we found values on oxides' faces unsound, and stopped counting them). With the guest kept on the wire's face those were 9 of 13 and 9 of 11. Most of the measurements are loose, and a bare face can be far more reactive than a real one.", "with_the_guest_on_the_face_of_the_wire": {"form": "in place of Sc, 0.6 Å beneath the outermost plane of the face of Al3Sc, though open to the vacuum", "r²SCAN+rVV10": {"site_without_the_guest": {"neighbours": "9 Al at a mean 2.87 Å"}, "guest_off_that_site_A": 0.43, "guest_to_neighbours_A": {"Al": [2.52, 2.53, 2.53, 2.86, 2.86, 2.86, 2.86, 2.86, 2.86]}, "largest_move_of_the_host_A": 0.16, "guest_Bader_charge_e": -2.66, "change_in_work_function_eV": -0.06, "segregation_energy_eV": -1.2}, "change_in_work_of_separation_eV_per_guest": {"r²SCAN+rVV10": -0.02, "rev-vdW-DF2": -0.03, "RPBE+D4": -0.04}, "at_this_coverage": {"r²SCAN+rVV10": {"J_m2": 0.0, "percent_of_the_clean_work": -1.1}}, "agreement": "In r²SCAN+rVV10, rev-vdW-DF2 and RPBE+D4 the value is within 0.05 eV of zero."}, "with_the_guest_on_the_face_of_the_other_material": "No form there counted, so there's no value, though that parting may be the easier one."}, "structure": {"about": "The lowest form at the interface, relaxed in r²SCAN+rVV10, in Å, from the guest outwards. The interface is normal to z.", "cell": [[8.655, 4.997, 0.0], [-8.655, 4.997, 0.0], [0.0, 0.0, 22.606]], "atoms": "Ru 0.00 0.00 0.00; Al 0.00 1.67 -1.89; Al -1.44 -0.84 -1.89; Al 1.45 -0.84 -1.90; Al 1.42 -2.41 0.55; Al -1.38 2.44 0.54; Al -2.80 -0.02 0.54; Al -1.42 -2.42 0.55; Al 2.80 -0.02 0.54; Al 1.39 2.44 0.54; Sc -2.90 1.67 -1.91; Sc 2.90 1.67 -1.91; Sc 0.00 -3.35 -1.91; C -0.62 -1.15 4.21; C -1.34 0.09 4.21; C 0.82 -1.15 4.21; C -0.62 1.34 4.21; C 1.55 0.09 4.21; C 0.82 1.34 4.21; Al -1.44 0.83 -4.26; Al 0.00 -1.67 -4.25; Al 1.45 0.83 -4.26; Al -2.88 -3.30 -1.86; Al -1.42 4.14 -1.85; Al -4.29 -0.85 -1.86; Al 1.42 4.14 -1.86; Al 2.88 -3.30 -1.86; Al 4.30 -0.85 -1.86; Al 4.27 -2.47 0.58; Al -4.28 -2.46 0.58; Al 0.00 4.94 0.57; C -1.34 -2.40 4.20; C -2.78 0.09 4.20; C 1.55 -2.40 4.21; C -1.34 2.59 4.21; C 2.99 0.09 4.21; C 1.55 2.59 4.21; Sc 0.00 3.33 -4.24; Sc -2.88 -1.67 -4.24; Sc 2.89 -1.67 -4.24; C -2.78 -2.40 4.20; C -3.50 -1.16 4.20; C -0.62 -3.65 4.20; C 0.82 -3.65 4.20; C -3.50 1.34 4.20; C -2.78 2.59 4.20; C 2.99 -2.40 4.21; C 3.71 -1.16 4.21; C -0.62 3.84 4.21; C 0.82 3.84 4.21; C 3.71 1.34 4.20; C 2.99 2.59 4.21; Sc 5.77 0.00 0.43; Sc -5.77 0.00 0.42; Al -2.88 3.33 -4.25; Al -4.33 0.83 -4.25; Al 4.34 0.83 -4.25; C -4.94 -1.16 4.20; Sc 0.01 -0.01 -6.62; C -4.94 1.34 4.20; C 5.15 -1.16 4.20; C 5.15 1.34 4.20; C -5.67 0.09 4.19; Al -1.43 2.50 -6.61; Al -2.88 -0.01 -6.61; C 5.87 0.09 4.19; Al 1.44 2.50 -6.61; Al 2.89 -0.01 -6.61; Al -1.44 -2.50 -6.61; Al 1.45 -2.50 -6.61; Al -5.76 -1.67 -4.25; C 0.01 -0.02 7.56; C -1.43 -0.02 7.56; C 0.73 1.23 7.56; C 0.73 -1.27 7.56; C -2.15 1.23 7.55; C 2.18 1.23 7.55; C 0.01 2.48 7.56; C 0.01 -2.52 7.55; C -2.15 -1.27 7.56; C 2.18 -1.27 7.56; C -1.43 2.48 7.55; C -1.43 -2.52 7.55; C 2.90 -0.02 7.55; C -7.11 0.09 4.20; Al 0.01 4.99 -6.61; Al -4.32 2.49 -6.61; Al 4.33 2.49 -6.61; Al -7.21 0.83 -4.26; Al 7.22 0.83 -4.25; C 7.32 0.09 4.20; C -3.59 1.23 7.55; C 2.90 2.48 7.55; C 0.73 3.73 7.56; C -3.60 -1.27 7.56; C 0.73 -3.76 7.55; C 2.90 -2.52 7.56; C -2.15 3.73 7.53; C 4.34 -0.02 7.53; C -4.32 -0.02 7.56; C 2.18 3.73 7.56; Sc -5.76 -0.01 -6.62; Sc 5.78 -0.01 -6.62; C -4.32 2.48 7.55; C 0.01 4.98 7.55; C 4.34 2.48 7.55; Al 0.01 1.63 -9.01; Al -1.41 -0.83 -9.01; C 5.06 1.23 7.53; Al 1.43 -0.83 -9.01; C 5.06 -1.27 7.53; C -5.76 -0.02 7.55; Sc -2.87 1.65 -8.94; Sc 2.89 1.65 -8.94; Sc 0.01 -3.34 -8.94; C 6.50 1.23 7.53; C -6.48 1.23 7.56; Al -4.34 -0.83 -9.01; Al 4.36 -0.83 -9.01; C 7.22 -0.02 7.53; Al -5.76 1.63 -9.01; Al 5.78 1.63 -9.01; Al -1.41 0.80 11.16; Al 1.43 0.80 11.16; Al 0.01 -1.65 11.16; Al -7.18 -0.83 -9.01; Al 7.20 -0.83 -9.01; Sc 0.01 3.31 11.30; Sc -2.87 -1.68 11.30; Sc 2.90 -1.68 11.30; Al -4.34 0.80 11.16; Al 4.37 0.80 11.17; Al -5.76 -1.65 11.16; Al 5.78 -1.65 11.17; Al -7.18 0.80 11.16; Al 7.20 0.80 11.17"}, "run_times": ["r²SCAN+rVV10 stresses of the perfect crystal, for its lattice, in the DFT code (4 atoms): 7 s on 16 vCPUs (AMD EPYC).", "relaxations with the learned potential PET-MAD, which propose the guest's sites, 3 runs (108 to 136 atoms): 82 to 210 s each on 16 vCPUs (AMD EPYC).", "r²SCAN+rVV10 relaxation, 11 runs (108 to 136 atoms): 131 to 659 s each on 8 vCPUs (AMD EPYC, AMD EPYC 9755, Intel Xeon).", "r²SCAN+rVV10 single point, with a search for lower electronic states, in the DFT code, 2 runs (108 atoms): 282 to 286 s each on 8 vCPUs (AMD EPYC).", "rev-vdW-DF2 stresses of the perfect crystal, for its lattice, in the DFT code (4 atoms): 7 s on 16 vCPUs (AMD EPYC).", "rev-vdW-DF2 single point, with a search for lower electronic states, in the DFT code, 2 runs (108 atoms): 92 to 147 s each on 8 vCPUs (AMD EPYC).", "RPBE+D4 stresses of the perfect crystal, for its lattice, in the DFT code (4 atoms): 8 s on 16 vCPUs (AMD EPYC).", "RPBE+D4 single point, with a search for lower electronic states, in the DFT code, 2 runs (108 atoms): 73 to 99 s each on 8 vCPUs (AMD EPYC, Intel Xeon).", "r²SCAN+rVV10 single point, with a search for lower electronic states, in the DFT code, 4 runs (136 atoms): 293 to 866 s each on 16 vCPUs (Intel Xeon, Intel Xeon 6975P-C).", "rev-vdW-DF2 single point, with a search for lower electronic states, in the DFT code, 2 runs (136 atoms): 138 to 226 s each on 16 vCPUs (AMD EPYC, Intel Xeon).", "RPBE+D4 single point, with a search for lower electronic states, in the DFT code, 2 runs (136 atoms): 148 to 151 s each on 16 vCPUs (AMD EPYC, AMD EPYC 9755).", "r²SCAN+rVV10 single point, with a search for lower electronic states, in the DFT code (136 atoms): 40 s on one H100.", "rev-vdW-DF2 single point, with a search for lower electronic states, in the DFT code, 2 runs (136 atoms): 21 to 22 s each on one H100.", "RPBE+D4 single point, with a search for lower electronic states, in the DFT code, 2 runs (136 atoms): 18 to 21 s each on one H100."]}